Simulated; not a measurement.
{"formula": "K2Pt(OH)6", "space_group": "P-3", "property": "refractive index and optical absorption", "method": {"name": "r²SCAN+rVV10 by independent particles, moved to HSE06's gap, without excitons, local fields, phonons or spin–orbit coupling", "program": "dft", "known_error": "In our tests on 54 crystals with direct gaps over 1.2 eV, it missed the refractive index measured below the gap by 3% on average, while Abbe numbers were about a quarter too high, and absorption near the edge was often only half the measured."}, "notes": ["Local fields would lower the index and the absorption most for light polarised perpendicular to its layers. In our tests on four layered semiconductors, that index less the one within the layers was 0.2 to 0.6 too high, so a large birefringence may be half the real one, and a small one many times too small or of the wrong sign. If p, d or f levels of Pt form a band edge, spin–orbit coupling mixes them, which can brighten a weak or forbidden transition, though not one that parity forbids.", "If this gap lies between the filled and the empty d levels of Pt, excitations within that shell can absorb light far below it.", "The onsets share the error of HSE06's gap. We have no test on such crystals, and in our tests on nine compounds of Pd, Pt or Ir without moments, none an oxide, fluoride or chloride, HSE06 missed the measured gap by 0.3 eV on average, either way.", "The remaining notes are on the crystal's structure and ground state.", "In our tests on compounds of Rh, Ir, Pd, Pt or Au with oxygen or a halogen, the gap in r²SCAN+rVV10 was typically 30 to 50% narrower than HSE06's, which may itself be too wide."], "structure": {"cell": {"a": 6.273, "c": 4.528}, "sites": [["K", "2d", "1/3", "2/3", 0.1481], ["Pt", "1a", 0, 0, 0], ["O", "6g", 0.0762, 0.2976, 0.7497], ["H", "6g", 0.1124, 0.8134, 0.5966]], "relaxed_in": "r²SCAN+rVV10", "starting_structure": "a calculated one, made by putting other elements into a structure from the Materials Project or the Crystallography Open Database and relaxing it with the learned potential PET-OMat"}, "values": {"refractive_index_at_long_wavelengths": 1.74, "electronic_permittivity": 3.01, "refractive_index_at_589_nm": 1.76, "refractive_index_at_589_nm_by_polarisation": {"across c": 1.75, "along c": 1.8}, "birefringence_at_long_wavelengths": 0.046, "birefringence_at_589_nm": 0.05, "abbe_number": 38, "onset_of_direct_absorption_at_1_per_μm_eV": 4.88, "onset_above_band_gap_eV": 0.34, "onset_of_direct_absorption_at_10_per_μm_eV": 5.06, "direct_absorption_at_589_nm_per_μm": 0, "efficiency_of_an_ideal_solar_cell_0.5_μm_thick_by_direct_absorption_percent": 0.0}, "ground_state": {"method": "r²SCAN+rVV10", "program": "dft", "energy_above_hull_meV_per_atom": 18, "magnetic_order": "none"}, "notes_on_the_results": {"notes": ["Every transition is moved up by 1.45 eV, which makes the least direct gap 4.55 eV, as in HSE06. That is also its band gap, to within 0.02 eV.", "The transition across r²SCAN+rVV10's least direct gap, at L, is forbidden or nearly so: its Kane energy 2|p|²/m is under 0.01 eV. The first transition at that point whose mean Kane energy is 1 eV or more lies 2.33 eV higher.", "Direct absorption that is under 1 per μm, but can still matter in a thick piece, begins at the least direct gap of 4.55 eV.", "The polarisations' onsets lie close together: their spread, from where one reaches 1 per μm to where all do, is 0.03 eV.", "Up to 12 eV, the mean ε₂, smoothed by 0.1 eV, has peaks of 0.70 at 5.1 eV, 5.7 at 7.8 eV and 2.3 at 11.1 eV.", "The remaining notes are on the crystal's structure and ground state.", "The crystal lies 18 meV per atom above another structure of this formula, one from OQMD in space group R-3."]}, "run_times": {"this_property": ["HSE06 single point with band energies (15 atoms, 36 k-points, bands at 3 k-points): 10 s on 16 vCPUs (AMD EPYC).", "r²SCAN+rVV10 single point with independent-particle optics (15 atoms, 150 k-points, 82 bands, k·p interpolation between the k-points): 25 s on 4 vCPUs (AMD EPYC).", "r²SCAN+rVV10 single point with independent-particle optics (15 atoms, 150 k-points, 1 k-point for the optics, 27 empty bands): 14 s on 4 vCPUs (AMD EPYC).", "Together these used 5.3 vCPU-minutes."]}}